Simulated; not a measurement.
{"formula": "Ti2Fe5SiB2", "space_group": "P4/mbm", "property": "electric field gradients and quadrupole couplings", "method": {"name": "r²SCAN", "program": "dft", "known_error": "In our tests on 74 crystals, none a known magnet or with a U, 83 quadrupole couplings lay typically 10% from the measured ones, but small ones can be far off, and in four salts with nearly degenerate d orbitals Fe's Mössbauer splittings were mostly 1.6 to 3 times too large."}, "notes": ["The gradients are for atoms at rest. Vzz is the tensor's principal value of largest size. A coupling is the size of eQVzz/h, for the isotope's tabulated quadrupole moment Q (Stone, IAEA, INDC(NDS)-0833, 2021). A site's number counts its element's sites in the structure's order.", "The gradients are those of the magnetic state, whose order, uneven filling of the orbitals or slight distortion can give a site a gradient or an asymmetry that the structure's symmetry forbids. Where it makes a site's atoms differ, the largest is given. An NQR line leaves out the hyperfine field of that order, which would split it.", "The remaining notes are on the crystal's structure and ground state.", "r²SCAN puts the magnetic metals Cr, Fe and Co too low in energy beside many of their compounds, so one that has been made can seem unstable, most of all where that element is among its competing phases.", "r²SCAN can give a metal moments that are too large, or that the real one lacks, and can choose the wrong order."], "caution": "Some of these results are doubtful; see the notes after them.", "structure": {"cell": {"a": 8.449, "c": 2.854}, "sites": [["Ti", "4g", 0.1756, 0.6756, 0], ["Fe", "2c", 0, 0.5, 0.5], ["Fe", "8j", 0.0673, 0.2135, 0.5], ["Si", "2a", 0, 0, 0], ["B", "4g", 0.3771, 0.8771, 0]], "relaxed_in": "r²SCAN", "starting_structure": "a calculated one from the Alexandria database"}, "values": {"sites": {"Ti": {"Vzz_1e21_V_per_m2": 2.85, "asymmetry": 0.35, "isotope": "49Ti", "quadrupole_coupling_size_MHz": 17.1, "highest_NQR_line_MHz": 3.61}, "Fe1": {"Vzz_1e21_V_per_m2": 2.43, "asymmetry": 0.24}, "Fe2": {"Vzz_1e21_V_per_m2": -1.39, "asymmetry": 0.0}, "Si": {"Vzz_1e21_V_per_m2": 2.07, "asymmetry": 0.0}, "B": {"Vzz_1e21_V_per_m2": -0.07, "asymmetry": 0.92, "Vzz_axis": "along c", "isotope": "11B", "quadrupole_coupling_size_MHz": 0.066, "highest_NQR_line_MHz": 0.037}}}, "ground_state": {"method": "r²SCAN", "program": "dft", "energy_above_hull_meV_per_atom": 154, "magnetic_order": "antiferromagnetic"}, "notes_on_the_results": {"notes": ["By Löwdin's projections, B's p orbital along the axis of Vzz holds 0.92 electrons, and the two across it 0.97 each on average. These counts move charge from anions to cations, so they compare only between sites with like neighbours, and to about 0.03 electron. In our tests an imbalance of under 0.2 electron followed the gradient poorly.", "At Ti, Fe1, Fe2 and Si, a coarser mesh of k-points may change the gradient by up to a quarter, or by 0.04 × 10²¹ V/m² where it is small.", "Where the asymmetry is near 1, Vzz's sign and axis say little."]}, "run_times": {"this_property": ["r²SCAN single point with electric field gradients, 2 runs (40 atoms, spin-polarised): 1.7 min (250 k-points) and 5.4 min (128 k-points) on 16 vCPUs.", "r²SCAN single point (40 atoms, 250 k-points, spin-polarised): 6.0 min on 16 vCPUs (Intel Xeon).", "Together these used 3.5 vCPU-hours."]}}